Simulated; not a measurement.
{"formula": "BaAg2SnF8", "space_group": "P2/m", "property": "spin–orbit splittings at the band edges", "method": {"name": "r²SCAN with spin–orbit coupling", "program": "dft", "known_error": "In our tests on 11 semiconductors with no atom heavier than tellurium, r²SCAN's split-off energies were typically 5% under the measured ones (in Carrier and Wei, arXiv:cond-mat/0403409), while its gaps are usually too narrow, and its spin splittings have had only one test against measurement (Sakano et al., arXiv:1205.3005)."}, "notes": ["The bands, and so the gap, were made self-consistent with spin–orbit coupling, with no atom moved.", "The crystal has an inversion, which with time reversal keeps every level twofold, so no band's spins are split.", "The remaining notes are on the crystal's structure and ground state.", "r²SCAN puts Cu's and Ag's filled d levels too high, so such a compound's gap is typically 1 to 2 eV too narrow, and can close."], "values": {"r²SCAN_gap_without_the_coupling_eV": 1.99, "r²SCAN_gap_with_the_coupling_eV": 1.93, "valence_top_at": "Γ", "conduction_bottom_at": "Γ", "valence_spin_splitting_meV": 0, "valence_spin_splitting_coefficient_α_eV_Å": 0, "conduction_spin_splitting_meV": 0, "conduction_spin_splitting_coefficient_α_eV_Å": 0}, "structure": {"cell": {"a": 4.48, "b": 7.812, "c": 5.542, "beta": 97.31}, "sites": [["Ag", "2i", 0, 0.2487, 0], ["Ba", "1g", 0.5, 0, 0.5], ["Sn", "1h", 0.5, 0.5, 0.5], ["F", "2m", 0.0308, 0, 0.7558], ["F", "2n", 0.1166, 0.5, 0.2816], ["F", "4o", 0.3897, 0.3091, 0.7092]], "relaxed_in": "r²SCAN", "starting_structure": "a calculated one from the Alexandria database"}, "ground_state": {"method": "r²SCAN", "program": "dft", "energy_above_hull_meV_per_atom": 73, "magnetic_order": "none"}, "notes_on_the_results": {"notes": ["Without the coupling, neither edge is a threefold level that lies clear of the other bands, so no split-off energy is given."]}, "run_times": {"this_property": ["r²SCAN+SOC single point with band energies (12 atoms, 48 k-points, with a search for the band edges over many further k-points): 16 s on 16 vCPUs (AMD EPYC)."]}}